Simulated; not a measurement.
{"formula": "Ca2TaPt3Si4", "space_group": "P-4m2", "property": "electric field gradients and quadrupole couplings", "method": {"name": "r²SCAN", "program": "dft", "known_error": "These runs use's own PAW data, which differ from the ground state's."}, "notes": ["The gradients are for atoms at rest. Vzz is the tensor's principal value of largest size. A coupling is the size of eQVzz/h, for the isotope's tabulated quadrupole moment Q (Stone, IAEA, INDC(NDS)-0833, 2021). A site's number counts its element's sites in the structure's order.", "Spin–orbit coupling is left out, which can move the gradients at and beside Ta and Pt. In our tests it moved some heavy elements' by next to nothing, and Bi's in Bi₂Se₃ by over half."], "caution": "Some of these results are doubtful; see the notes after them.", "values": {"sites": {"Ca": {"Vzz_1e21_V_per_m2": 0.96, "asymmetry": 0.69, "isotope": "43Ca", "quadrupole_coupling_size_MHz": 0.943, "highest_NQR_line_MHz": 0.192}, "Ta": {"Vzz_1e21_V_per_m2": 3.94, "asymmetry": 0.0, "isotope": "181Ta", "quadrupole_coupling_size_MHz": 302, "highest_NQR_line_MHz": 64.6}, "Pt1": {"Vzz_1e21_V_per_m2": 18.6, "asymmetry": 0.0, "Vzz_axis": "along c"}, "Pt2": {"Vzz_1e21_V_per_m2": -12.2, "asymmetry": 0.47, "Vzz_axis": "along c (towards a neighbouring Si)"}, "Si1": {"Vzz_1e21_V_per_m2": -2.94, "asymmetry": 0.0}, "Si2": {"Vzz_1e21_V_per_m2": -3.17, "asymmetry": 0.0}, "Si3": {"Vzz_1e21_V_per_m2": 4.68, "asymmetry": 0.93}}}, "structure": {"cell": {"a": 4.11, "c": 10.591}, "sites": [["Ca", "2g", 0, 0.5, 0.2573], ["Ta", "1a", 0, 0, 0], ["Pt", "1b", 0.5, 0.5, 0], ["Pt", "2g", 0, 0.5, 0.6218], ["Si", "1c", 0.5, 0.5, 0.5], ["Si", "1d", 0, 0, 0.5], ["Si", "2g", 0, 0.5, 0.8547]], "relaxed_in": "r²SCAN", "starting_structure": "a calculated one from the Alexandria database"}, "ground_state": {"method": "r²SCAN", "program": "dft", "energy_above_hull_meV_per_atom": 72, "magnetic_order": "none"}, "notes_on_the_results": {"notes": ["By Löwdin's projections in the DFT code, Pt1's d orbitals hold 8.90 electrons, and dxy + dx²−y² − (dxz + dyz)/2 − dz² is −0.06, with z along the axis of Vzz; Pt2's d orbitals hold 8.97 electrons, and dxy + dx²−y² − (dxz + dyz)/2 − dz² is −0.05, with z along the axis of Vzz. These counts move charge from anions to cations, so they compare only between sites with like neighbours, and to about 0.03 electron. A positive imbalance makes Vzz more positive, but uneven p orbitals, which aren't counted, often outweigh it.", "The gradient at Pt1 and Pt2 is what is left of large parts that cancel.", "At Ca, Ta, Si1, Si2 and Si3, a coarser mesh of k-points may change the gradient by up to a quarter, or by 0.04 × 10²¹ V/m² where it is small.", "We haven't compared a gradient at Pt1 and Pt2 with measurement, so the known error doesn't cover it.", "Where the asymmetry is near 1, Vzz's sign and axis say little."]}, "run_times": {"this_property": ["r²SCAN single point with electric field gradients (10 atoms, 2,250 k-points): 1.9 min on 4 vCPUs (Intel Xeon).", "r²SCAN single point with electric field gradients on a coarser k-mesh as a check (10 atoms, 1,014 k-points): 1.9 min on 4 vCPUs (Intel Xeon).", "r²SCAN single point (10 atoms, 486 k-points): 48 s on 4 vCPUs (Intel Xeon).", "Together these used 18 vCPU-minutes."]}}